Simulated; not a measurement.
{"formula": "TlCaRhF6", "space_group": "Imma", "property": "band gap", "method": {"name": "HSE06, without phonons or spin–orbit coupling, but for the values that name the coupling", "program": "dft", "known_error": "In our tests on 13 compounds of Ru, Rh or Os without moments, to which it gave under 2.3 eV, HSE06's gap was always wider than the measured one, by 0.35 eV on average."}, "notes": ["If this gap lies between the filled and the empty d levels of Rh, excitations within that shell can absorb light far below it.", "HSE06's band edges were sought on its k-mesh, at points where the ground state's bands lie at or near their edges, and where its own levels pointed to a narrower gap. So a place that symmetry doesn't fix is usually taken from those bands, and is only rough.", "The change that spin–orbit coupling makes to the gap is from HSE06 made self-consistent with it.", "In our tests on five halides of Tl or Pb, HSE06's gap with the coupling was 0.4 to 1.0 eV narrower than the measured one.", "Coordinates of k are in the reciprocal axes of the conventional cell."], "structure": {"cell": {"a": 7.422, "b": 7.699, "c": 11.334}, "sites": [["Tl", "4e", 0, 0.25, 0.6818], ["Ca", "4a", 0, 0, 0], ["Rh", "4c", 0.25, 0.25, 0.25], ["F", "4e", 0, 0.25, 0.3126], ["F", "4e", 0, 0.25, 0.904], ["F", "16j", 0.2094, 0.0614, 0.1352]], "relaxed_in": "r²SCAN", "starting_structure": "a calculated one from the Alexandria database"}, "values": {"band_gap_eV": 3.52, "gap_type": "indirect", "valence_top_at": "near k = (0, 0.67, 0)", "conduction_bottom_at": "Γ", "least_direct_gap_eV": 3.55, "least_direct_gap_at": "zone-boundary point k = (0, 0.5, 0.5)", "band_gap_with_spin_orbit_eV": 3.49, "least_direct_gap_with_spin_orbit_eV": 3.52}, "ground_state": {"method": "r²SCAN", "program": "dft", "energy_above_hull_meV_per_atom": 65, "band_gap_eV": 1.68, "band_gap_with_spin_orbit_eV": 1.65, "magnetic_order": "none"}, "run_times": {"this_property": ["HSE06 single point with band energies, 2 runs (18 atoms): 21 s (16 k-points, bands at 3 k-points) and 47 s (3×3×3 k-mesh, bands at 6 k-points) on 16 vCPUs (Intel Xeon).", "HSE06+SOC single point with band energies (18 atoms, 16 k-points, bands at 3 k-points): 67 s on 32 vCPUs (Intel Xeon).", "Together these used 54 vCPU-minutes."]}}